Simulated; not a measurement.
{"formula": "MnP4O11", "space_group": "P2_1/c", "property": "surface energy and band edges", "of": {"face": "(0 1 0)", "terminations": ["O, with O at 0.17 Å and P at 0.52 Å beneath it as cut", "O, with Mn at 0.52 Å beneath it as cut"]}, "method": {"name": "r²SCAN+U (U = 1.7 eV on Mn) on a slab", "program": "dft"}, "notes": ["The cut breaks 7.7 Mn–O (2.14 to 2.21 Å) and 2.6 P–O (1.58 Å) bonds per nm², for the two new faces together.", "The slab's two sides differ, so its energy and stress are their means, and any pair of numbers is in the order of the terminations.", "With a U, the d or f electrons at a face may have several states, and no other was sought.", "The slab is bare and stoichiometric. A learned potential (PET-OMat) chose its cut and starting positions, from which r²SCAN+U relaxed it, with its middle held.", "The remaining notes are on the crystal's structure and ground state.", "In our tests on oxides of divalent Mn or Ni, the gap in r²SCAN with a U was mostly too narrow, by up to 1.8 eV.", "r²SCAN+U can choose the wrong magnetic order, or give one to a crystal that really has none."], "caution": "Some of these results are doubtful; see the notes after them.", "values": {"mean_surface_energy_J_per_m2": null, "ionisation_energy_eV": null, "electron_affinity_eV": null}, "structure": {"cell": {"a": 5.497, "b": 22.481, "c": 7.554, "beta": 109.76}, "sites": [["Mn", "4e", 0.003, 0.1133, 0.3707], ["P", "4e", 0.312, 0.0721, 0.8178], ["P", "4e", 0.3346, 0.679, 0.5546], ["P", "4e", 0.4003, 0.6962, 0.9634], ["P", "4e", 0.4033, 0.0335, 0.2057], ["O", "4e", 0.0857, 0.0745, 0.6475], ["O", "4e", 0.1047, 0.656, 0.4088], ["O", "4e", 0.1927, 0.6835, 0.0402], ["O", "4e", 0.2253, 0.0427, 0.3106], ["O", "4e", 0.2384, 0.0458, 0.9841], ["O", "4e", 0.2717, 0.6956, 0.7348], ["O", "4e", 0.3432, 0.5629, 0.2504], ["O", "4e", 0.3545, 0.1633, 0.4829], ["O", "4e", 0.4236, 0.1362, 0.8844], ["O", "4e", 0.4439, 0.5383, 0.6943], ["O", "4e", 0.4706, 0.7335, 0.4979]], "relaxed_in": "r²SCAN+U (U = 1.7 eV on Mn)", "starting_structure": "a calculated one from the Materials Project", "slab": {"atoms": 128, "thickness_A": 45.0, "surface_cell": {"a": 5.5, "b": 7.55, "gamma": 109.8}}}, "ground_state": {"method": "r²SCAN+U", "program": "dft", "energy_above_hull_meV_per_atom": 0, "magnetic_order": "ferromagnetic", "kind_of_order_is_decided_in_this_method": false}, "notes_on_the_results": {"notes": ["More than 3.5 Å below the face, neighbouring atoms move 0.5 Å against each other as the slab relaxes, so it may no longer be a piece of this crystal. So its figures are unreliable, and none is given as a value.", "The remaining notes are on the crystal's structure and ground state.", "The magnetic order is undecided, since the lowest states are too close to rank with confidence.", "The gap depends on the order: in r²SCAN+U and on the same k-points, another state, with opposed spins and no net moment, has a gap that is 0.10 eV wider."], "on_the_method": {"known_error": "None applies, since it gives no value."}}, "run_times": {"this_property": ["The learned potential PET-OMat, first guess at the structure, which DFT may not use (64 atoms): 21 s on 4 vCPUs (AMD EPYC).", "The learned potential PET-OMat, screening and relaxations of candidate slabs, 5 runs: from 13 s (at most 96 atoms) to 25 min (at most 200 atoms, 12 faces) on 16 vCPUs, summing to 43 min.", "r²SCAN+U relaxation in a fixed cell, 4 runs (spin-polarised, cell with vacuum): from 2.1 min (64 atoms, 9 k-points, 9 steps) to 10 min (128 atoms, 9 k-points, 17 steps) on 16 vCPUs (AMD EPYC), summing to 25 min.", "r²SCAN+U single point, 8 runs (spin-polarised): from 13 s (64 atoms, 15 k-points) to 5.4 min (128 atoms, 12 k-points, cell with vacuum) on 16 vCPUs (AMD EPYC), summing to 14 min.", "r²SCAN+U single point with band energies, 3 runs (spin-polarised): from 20 s (64 atoms, 10 k-points, bands at 1 k-point) to 8.4 min (128 atoms, 12 k-points, bands at 29 k-points, cell with vacuum) on 16 vCPUs (AMD EPYC), summing to 9.0 min.", "HSE06 single point with band energies (64 atoms, 10 k-points, bands at 1 k-point, spin-polarised): 67 s on 32 vCPUs (AMD EPYC).", "Together these used 25 vCPU-hours.", "These runs were for 3 cuts of its faces together."]}}